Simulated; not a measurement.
{"material": "amorphous SiO₂/largely crystalline HfO₂ with an oxide layer of 50% Be and 50% V", "family": "dipole layers between amorphous silica and largely crystalline hafnia", "design": {"dopant": "V", "codopant": "Be", "share": 50}, "added_cations_1e14_per_cm2": {"Be": 3.63, "V": 3.63}, "method": "Learned potentials made this structure. NEP89 quenched the two films, and PET-MAD relaxed them, and then, with every mass set to 25 u, melted the middle of the stack at 5000 K, held it at 3200 K for 4.5 ps, cooled it to 1400 K in 9 ps and then to 100 K, and relaxed it. r²SCAN at 500 eV (PAW, Γ point, dipole correction) then relaxed it for up to 12 steps, towards 0.12 eV/Å. Atoms tagged 0 stayed where the potentials put them, and those tagged 2 moved as one body. The undoped stacks' and crystalline oxides' values were calculated beforehand in the DFT code, with the same PAW files. A threshold shift is the vacuum step of a blank, which is the same stack with a layer of HfO₂, less this stack's.", "check_against_measurements": "This method missed its check: for six elements, differences between mean shifts were 0.32 V off, where 0.25 was allowed and predicting no change gives 0.44. That supports a large change's direction, and not its size. The other quantities are unchecked. No measured shift was compared for Be. No measured shift was compared for V.", "limits": "There is no silicon channel, gate metal or fixed charge, and the layer was put at the interface by hand. The potentials have no explicit long-range electrostatics. PET-MAD's energies favour large dipoles more than r²SCAN's do, so it probably exaggerates differences between layers. The slab's free faces can set its gap. The melt's height is fixed by an assumed volume for each oxide, which the added thickness mostly repeats.", "note": "This is one small glass. Its step scatters from glass to glass by 0.6 to 1.2 V, depending on the layer, so only the mean of many is a prediction. A state's shares are as the DFT code divides it among the atoms, and another division would give other shares.", "zero_of_the_shifts": "The blank only adds HfO₂ to HfO₂, which should shift nothing, yet its vacuum step lies 0.26 ± 0.05 V from that of the stack with no layer, for an unknown cause. So the zero of these shifts is unsure by about that much, and those from the blank were mostly more negative than the measured ones.", "threshold_shift_of_all_cells_V": {"mean": 0.004, "standard_error": 0.084, "cells": 123, "mean_from_the_stack_with_no_layer": 0.261}, "r2SCAN": {"vacuum_step_hafnia_less_silica_eV": -0.736, "slab_gap_eV": 1.6, "highest_filled_state_shares": {"Si": 0.0, "O": 0.95, "Hf": 0.05, "Be": 0.0, "V": 0.0}, "lowest_empty_state_shares": {"Si": 0.0, "O": 0.24, "Hf": 0.03, "Be": 0.0, "V": 0.72}, "threshold_shift_V": -0.505, "largest_force_left_eV_per_angstrom": 0.098, "dopants": {"Be": {"effective_coordination_number": 3.22, "oxygen_bond_angstrom": 1.571, "share_of_its_oxygens_on_Si": 0.31, "share_of_its_oxygens_on_Hf": 0.77}, "V": {"effective_coordination_number": 4.1, "oxygen_bond_angstrom": 1.736, "share_of_its_oxygens_on_Si": 0.12, "share_of_its_oxygens_on_Hf": 0.82}}, "Si_O_Si_bridges": 44, "oxygens_on_one_Si": 8, "O_O_bonds": 0}, "structure_from_the_learned_potentials": {"cell_angstrom": [10.5, 10.5, 29.0], "elements": "Si Si O O O O Si Si O Si Si Si O O Si O O O O O Si Si Si O Si Si O O Si Si O Si O O O O O Si Si O O O O O O O O O O O Si O Si O O O Si O O O Si O O O O O O O O Si Si O O O O O Hf Hf Hf O O O Hf O O O O O Hf O Hf O Hf O O O O Hf O O Hf O Hf Hf Hf O O Hf Hf O Hf O O O O O Hf O O O O O Hf Hf Hf O Hf O Hf O O O O O O Hf O O O O O Hf O Hf O O O Be O V O Be Be V O O O O O V O O Be O O V", "tags": "1110111010001000001010101001111100010000111001100100101001011110011001011121111112121222212121211222122211121122221211122121211222111122222211211111111111111111111111", "positions_angstrom": [[2.865, 10.425, 12.401], [8.048, 1.139, 9.348], [2.133, 5.747, 9.748], [2.651, 1.291, 7.337], [2.357, 9.048, 13.154], [9.125, 5.785, 13.306], [2.27, 7.668, 12.249], [8.625, 1.405, 6.227], [0.959, 9.891, 16.964], [2.862, 2.906, 7.267], [1.826, 6.92, 8.62], [10.411, 3.842, 6.178], [2.654, 6.212, 12.835], [6.499, 3.457, 7.5], [7.624, 4.631, 7.545], [4.256, 3.054, 6.346], [7.015, 5.874, 6.721], [8.949, 10.359, 5.805], [4.461, 10.314, 12.326], [7.37, 8.236, 5.679], [5.752, 0.638, 12.861], [3.783, 0.12, 7.374], [2.928, 4.344, 10.115], [3.461, 9.398, 6.343], [7.234, 8.756, 11.891], [7.291, 8.768, 8.885], [8.755, 1.414, 7.87], [9.141, 1.074, 10.611], [9.386, 2.269, 11.759], [7.785, 3.894, 10.325], [6.973, 10.361, 12.082], [5.355, 3.768, 11.934], [2.096, 7.242, 5.474], [6.136, 8.044, 7.995], [7.091, 1.838, 5.741], [4.451, 4.325, 10.712], [9.135, 4.276, 7.09], [0.604, 6.722, 5.961], [6.324, 7.329, 6.532], [3.176, 3.6, 8.726], [2.551, 1.356, 13.063], [8.365, 0.45, 19.046], [7.182, 2.456, 9.814], [7.843, 4.937, 9.108], [9.776, 2.42, 5.595], [7.501, 8.208, 10.376], [1.507, 8.442, 9.135], [1.421, 3.504, 6.76], [3.222, 7.095, 7.797], [9.288, 3.657, 10.865], [3.409, 7.758, 6.319], [8.639, 8.682, 7.926], [3.618, 5.395, 13.888], [4.869, 7.239, 5.81], [3.177, 8.058, 10.932], [10.0, 7.893, 5.696], [8.78, 8.806, 6.278], [2.216, 10.433, 10.893], [7.026, 10.352, 9.133], [6.872, 4.354, 11.63], [1.838, 2.761, 12.629], [4.863, 4.568, 13.227], [2.107, 3.439, 11.178], [5.224, 0.85, 7.15], [3.758, 9.966, 8.835], [8.302, 2.471, 12.944], [3.892, 2.443, 16.104], [0.204, 5.249, 5.341], [0.657, 6.54, 7.578], [2.711, 9.262, 9.882], [5.748, 2.313, 6.628], [5.48, 2.183, 12.316], [4.438, 6.806, 14.364], [9.703, 8.142, 18.712], [7.934, 2.537, 23.654], [8.998, 2.636, 20.008], [5.434, 6.261, 16.093], [5.0, 4.47, 19.547], [5.118, 7.567, 19.489], [3.174, 8.083, 19.264], [6.501, 2.944, 15.018], [2.684, 6.041, 23.648], [2.465, 6.038, 18.663], [10.376, 2.54, 23.597], [0.299, 2.28, 12.536], [7.936, 6.035, 23.649], [2.677, 9.54, 23.651], [10.33, 7.792, 21.64], [9.08, 7.789, 23.227], [0.047, 1.853, 17.652], [6.494, 9.536, 22.126], [1.084, 2.518, 19.885], [9.081, 0.786, 23.229], [6.569, 7.019, 17.792], [7.607, 4.283, 21.837], [3.597, 4.95, 15.496], [1.025, 9.793, 19.85], [3.828, 0.788, 23.227], [5.08, 0.787, 21.642], [7.609, 0.784, 21.841], [2.153, 2.486, 18.044], [5.08, 7.786, 21.64], [3.828, 7.79, 23.224], [3.83, 4.289, 23.228], [10.293, 0.857, 19.572], [6.434, 9.138, 19.792], [3.081, 0.888, 18.491], [1.244, 6.042, 22.121], [7.99, 4.171, 14.047], [1.699, 7.336, 17.246], [6.494, 6.036, 22.126], [7.608, 7.788, 21.839], [5.08, 4.287, 21.644], [10.331, 0.788, 21.641], [3.681, 5.914, 20.241], [10.377, 6.041, 23.594], [0.083, 8.194, 16.704], [6.222, 8.046, 15.25], [6.191, 2.773, 19.973], [2.358, 7.792, 21.832], [2.359, 0.791, 21.835], [4.423, 9.305, 17.131], [6.493, 2.534, 22.127], [6.081, 9.763, 16.202], [1.241, 9.541, 22.122], [1.499, 3.136, 16.135], [7.528, 2.297, 18.646], [10.372, 9.541, 23.596], [1.245, 2.54, 22.124], [2.683, 2.54, 23.652], [6.897, 5.368, 15.198], [7.682, 9.167, 17.35], [0.795, 6.188, 19.97], [9.033, 6.643, 16.694], [5.119, 9.536, 23.594], [9.081, 4.285, 23.224], [5.125, 2.536, 23.6], [5.126, 6.04, 23.6], [7.929, 9.537, 23.659], [2.359, 4.29, 21.837], [6.243, 5.954, 20.052], [9.919, 4.372, 19.578], [10.331, 4.286, 21.638], [2.614, 9.542, 18.07], [8.785, 3.682, 17.748], [6.1, 7.862, 12.518], [5.919, 3.744, 17.592], [5.585, 7.692, 13.873], [0.649, 4.549, 17.943], [10.302, 3.388, 16.738], [10.433, 7.852, 14.686], [2.842, 3.532, 15.333], [10.393, 7.537, 20.028], [9.832, 7.328, 13.188], [4.407, 6.137, 17.904], [8.666, 8.479, 12.686], [8.664, 5.899, 19.294], [9.518, 3.651, 15.247], [5.872, 0.355, 14.473], [5.583, 2.577, 16.337], [6.413, 1.212, 17.16], [3.195, 4.003, 18.654], [7.487, 9.697, 18.81], [0.639, 7.444, 12.022], [2.419, 3.795, 13.765], [8.27, 7.089, 18.071]]}, "structure_after_r2SCAN": {"cell_angstrom": [10.5, 10.5, 29.0], "elements": "Si Si O O O O Si Si O Si Si Si O O Si O O O O O Si Si Si O Si Si O O Si Si O Si O O O O O Si Si O O O O O O O O O O O Si O Si O O O Si O O O Si O O O O O O O O Si Si O O O O O Hf Hf Hf O O O Hf O O O O O Hf O Hf O Hf O O O O Hf O O Hf O Hf Hf Hf O O Hf Hf O Hf O O O O O Hf O O O O O Hf Hf Hf O Hf O Hf O O O O O O Hf O O O O O Hf O Hf O O O Be O V O Be Be V O O O O O V O O Be O O V", "tags": "1110111010001000001010101001111100010000111001100100101001011110011001011121111112121222212121211222122211121122221211122121211222111122222211211111111111111111111111", "positions_angstrom": [[2.843, 10.471, 12.35], [8.052, 1.134, 9.345], [2.117, 5.757, 9.743], [2.651, 1.291, 7.337], [2.358, 9.102, 13.131], [9.118, 5.856, 13.174], [2.239, 7.73, 12.222], [8.625, 1.405, 6.227], [0.952, 10.073, 16.792], [2.862, 2.906, 7.267], [1.826, 6.92, 8.62], [10.411, 3.842, 6.178], [2.584, 6.272, 12.816], [6.499, 3.457, 7.5], [7.624, 4.631, 7.545], [4.256, 3.054, 6.346], [7.015, 5.874, 6.721], [8.949, 10.359, 5.805], [4.433, 10.378, 12.204], [7.37, 8.236, 5.679], [5.723, 0.702, 12.741], [3.783, 0.12, 7.374], [2.926, 4.37, 10.094], [3.461, 9.398, 6.343], [7.219, 8.815, 11.839], [7.291, 8.768, 8.885], [8.755, 1.414, 7.87], [9.161, 1.072, 10.586], [9.386, 2.264, 11.741], [7.792, 3.889, 10.315], [6.942, 10.422, 11.966], [5.335, 3.834, 11.882], [2.096, 7.242, 5.474], [6.136, 8.044, 7.995], [7.091, 1.838, 5.741], [4.454, 4.417, 10.66], [9.135, 4.276, 7.09], [0.604, 6.722, 5.961], [6.324, 7.329, 6.532], [3.176, 3.6, 8.726], [2.545, 1.391, 13.031], [8.358, 0.632, 18.894], [7.188, 2.455, 9.807], [7.843, 4.937, 9.108], [9.776, 2.42, 5.595], [7.55, 8.207, 10.359], [1.498, 8.451, 9.107], [1.421, 3.504, 6.76], [3.222, 7.095, 7.797], [9.293, 3.656, 10.849], [3.409, 7.758, 6.319], [8.639, 8.682, 7.926], [3.605, 5.481, 13.828], [4.869, 7.239, 5.81], [3.166, 8.091, 10.912], [10.0, 7.893, 5.696], [8.78, 8.806, 6.278], [2.156, 10.45, 10.858], [7.026, 10.352, 9.133], [6.879, 4.386, 11.612], [1.835, 2.795, 12.6], [4.837, 4.64, 13.161], [2.123, 3.448, 11.143], [5.224, 0.85, 7.15], [3.758, 9.966, 8.835], [8.283, 2.458, 12.897], [3.863, 2.534, 15.988], [0.204, 5.249, 5.341], [0.657, 6.54, 7.578], [2.686, 9.28, 9.862], [5.748, 2.313, 6.628], [5.44, 2.246, 12.212], [4.431, 6.887, 14.265], [9.704, 8.342, 18.58], [7.933, 2.74, 23.506], [8.976, 2.823, 19.862], [5.459, 6.354, 15.994], [4.987, 4.668, 19.415], [5.111, 7.767, 19.352], [3.168, 8.267, 19.114], [6.45, 3.04, 14.855], [2.683, 6.244, 23.5], [2.464, 6.226, 18.539], [10.374, 2.742, 23.449], [0.302, 2.303, 12.506], [7.935, 6.238, 23.501], [2.676, 9.743, 23.504], [10.328, 7.995, 21.492], [9.079, 7.991, 23.079], [0.001, 2.017, 17.517], [6.492, 9.739, 21.979], [1.062, 2.703, 19.747], [9.08, 0.988, 23.081], [6.567, 7.182, 17.64], [7.605, 4.486, 21.69], [3.591, 5.042, 15.426], [1.003, 9.964, 19.706], [3.826, 0.99, 23.079], [5.078, 0.989, 21.494], [7.608, 0.987, 21.693], [2.135, 2.679, 17.941], [5.079, 7.988, 21.492], [3.826, 7.992, 23.076], [3.829, 4.491, 23.081], [10.27, 1.043, 19.446], [6.456, 9.321, 19.627], [3.045, 1.062, 18.358], [1.243, 6.244, 21.973], [7.96, 4.242, 13.92], [1.678, 7.524, 17.128], [6.493, 6.238, 21.978], [7.606, 7.991, 21.691], [5.078, 4.49, 21.496], [10.33, 0.99, 21.493], [3.674, 6.115, 20.115], [10.375, 6.243, 23.446], [0.071, 8.377, 16.581], [6.203, 8.154, 15.143], [6.187, 2.975, 19.818], [2.356, 7.995, 21.685], [2.358, 0.994, 21.688], [4.42, 9.469, 16.994], [6.492, 2.736, 21.979], [6.087, 9.882, 16.079], [1.24, 9.744, 21.974], [1.48, 3.303, 16.035], [7.519, 2.477, 18.509], [10.37, 9.744, 23.449], [1.243, 2.743, 21.976], [2.681, 2.743, 23.505], [6.924, 5.452, 15.091], [7.717, 9.305, 17.21], [0.787, 6.396, 19.821], [9.028, 6.814, 16.579], [5.117, 9.739, 23.447], [9.08, 4.488, 23.077], [5.123, 2.739, 23.453], [5.125, 6.243, 23.452], [7.928, 9.74, 23.512], [2.357, 4.493, 21.69], [6.231, 6.154, 19.902], [9.895, 4.574, 19.446], [10.329, 4.489, 21.491], [2.593, 9.72, 17.917], [8.77, 3.889, 17.617], [6.048, 7.945, 12.423], [5.901, 3.901, 17.411], [5.561, 7.783, 13.787], [0.634, 4.709, 17.818], [10.272, 3.539, 16.623], [10.447, 7.886, 14.576], [2.832, 3.628, 15.256], [10.426, 7.773, 19.889], [9.811, 7.401, 13.094], [4.416, 6.3, 17.783], [8.627, 8.572, 12.681], [8.654, 6.104, 19.174], [9.479, 3.733, 15.125], [5.85, 0.446, 14.346], [5.553, 2.697, 16.202], [6.404, 1.352, 17.023], [3.191, 4.186, 18.532], [7.509, 9.877, 18.651], [0.617, 7.544, 11.926], [2.417, 3.852, 13.699], [8.262, 7.29, 17.943]]}, "run_times": ["melt and quench of 2 cells with the learned potential PET-MAD, 64 runs (166 atoms): 1,975 to 5,824 s each on 4 vCPUs (AMD EPYC, Intel Xeon).", "r²SCAN relaxation, 127 runs (166 atoms): 112 to 1,187 s each on 16 vCPUs (AMD EPYC, Intel Xeon).", "HSE06 single point, 4 runs (166 atoms): 580 to 856 s each on 16 vCPUs (AMD EPYC, Intel Xeon)."]}